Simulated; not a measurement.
{"formula": "Ag3MoO3F3", "space_group": "R3", "property": "band gap under pressure", "method": {"name": "r²SCAN, from cells of slightly less and more volume with the shape and atoms relaxed, at 0 K", "program": "dft", "known_error": "In our tests of r²SCAN on nine mostly stiff crystals without moments, the gap's dE/d ln V was on average 1.0 eV from the measured one and its dE/dP 7 meV per GPa, though a soft crystal's error per GPa can be many times that."}, "notes": ["The remaining notes are on the crystal's structure and ground state.", "r²SCAN puts Cu's and Ag's filled d levels too high, so such a compound's gap is typically 0.8 to 1.5 eV too narrow, and can close."], "values": {"gap_slope_with_pressure_meV_per_GPa": -29.6, "gap_slope_with_log_volume_eV": 1.55, "least_direct_gap_slope_with_log_volume_eV": 2.4, "hydrostatic_bulk_modulus_GPa": 52.2}, "structure": {"cell": {"a": 5.918, "c": 13.725}, "sites": [["Ag", "3a", 0, 0, 0], ["Ag", "3a", 0, 0, 0.2258], ["Ag", "3a", 0, 0, 0.4858], ["Mo", "3a", 0, 0, 0.7522], ["O", "9b", 0.0285, 0.2842, 0.8062], ["F", "9b", 0.0928, 0.6929, 0.313]], "relaxed_in": "r²SCAN", "starting_structure": "a calculated one from the Open Quantum Materials Database"}, "ground_state": {"method": "r²SCAN", "program": "dft", "energy_above_hull_meV_per_atom": 0, "band_gap_eV": 2.13, "magnetic_order": "none"}, "notes_on_the_results": {"notes": ["With 2% less and more volume (steps of 0.02 in ln V), and the shape and atoms relaxed, the pressure changes by +1.08 and −1.00 GPa, which is a bulk modulus of 52.2 GPa. Each 1% of volume changes a by 0.03% and c by 0.94%.", "The r²SCAN gap changes by −28 meV when squeezed and by +33 meV when stretched, so dE/d ln V is 1.55 eV and dE/dP is −29.6 meV per GPa.", "The least direct gap changes by −45 meV when squeezed and by +50 meV when stretched, so its dE/d ln V is 2.40 eV and its dE/dP is −46.0 meV per GPa."]}, "run_times": {"this_property": ["r²SCAN relaxation in a fixed cell, 5 runs (10 atoms, 7×7×7 k-mesh): from 14 s (5 steps) to 20 s (7 steps) on 16 vCPUs (AMD EPYC), summing to 82 s.", "r²SCAN single point with band energies, 3 runs (10 atoms, 4×4×4 k-mesh, bands at 47 k-points): 12 to 16 s each on 4 vCPUs (AMD EPYC), summing to 41 s.", "Together these used 25 vCPU-minutes."]}}